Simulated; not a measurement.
{"material": "amorphous La₅₃Ti₃₅Y₁₂ oxide", "family": "amorphous high-κ oxides", "design": {"base": "La", "second": "Ti", "second_percent": 35, "third": "Y", "third_percent": 12, "fourth": null, "fourth_percent": 0, "nitrogen": 0}, "nominal_atomic_percent": {"La": 19.81, "O": 62.62, "Ti": 13.08, "Y": 4.49}, "method": "One cell of this glass, which learned potentials quenched from the melt and DFT then relaxed. One cell's values scatter about the glass's. Springs kept the hot anions from pairing. So fast a quench leaves more disorder than a real glass has, and the composition may really crystallise or unmix. VASP then calculated the cells in r²SCAN+rVV10 at one k-point, without spin. A learned potential proposes how the ions follow a strain or a field, and directions in which it slides are pinned. That can leave one cell's modulus a fifth too high. The moduli are Voigt's averages, an upper bound. Neighbours are counted within 1.32 times the cation's usual distance to its three nearest anions, and their means are over the cations. The mean bond length averages each kind of bond's median. The formation energy is from the elements' crystals and molecules, with no correction. The electrons' responses are plain r²SCAN's. The spectrum is of independent electrons on a finer mesh, with the empty bands raised by HSE06's shift. Tauc's line is fitted where α is 30,000 to 200,000 per cm, and no gap is given where it ends well below the cells' lowest transitions. The index is at 633 nm, from ε∞ in a finite field, with that spectrum's dispersion.", "check_against_measurements": {"summary": "Against measurements on dense films and bulk glasses of oxides and oxynitrides, this method's mean error, and its root-mean-square error in a change, were: density 1% low and 5% (45 cases); Young's modulus 18% low and 21% (29 cases); index 1% high and 3% (34 cases); dielectric constant κ 3% low and 37% (76 cases); Tauc gap 13% low and 23% (31 cases, and 1 with no value). Over amorphous materials of all sorts, they were 1% high and 2% for 50 bond lengths, and 1% high and 13% for 53 coordination numbers. No formation energy or thermal conductivity was compared.", "properties": {"density": {"bar": "met", "least_change_taken_as_resolved": "12%"}, "Young's modulus": {"bar": "missed, with an error in a change of 21% (23% among films), against a bar of 11% and 64% for predicting no change", "least_change_taken_as_resolved": "26%"}, "refractive index": {"bar": "missed, with an error in a change of 4.1% among films, against a bar of 3.5% and 19% for predicting no change", "least_change_taken_as_resolved": "7%"}, "dielectric constant κ": {"bar": "missed, with an error in a change of 37% (45% among films), against a bar of 15% and 90% for predicting no change", "least_change_taken_as_resolved": "57%"}, "Tauc gap": {"bar": "missed, with an error in a change of 23%, against a bar of 9% and 39% for predicting no change", "least_change_taken_as_resolved": "26%"}, "mean bond length": {"bar": "missed, with an error in a change of 2.7% among films, against a bar of 2% and 22% for predicting no change", "least_change_taken_as_resolved": "4%"}, "mean coordination number": {"bar": "missed, with an error in a change of 13% (15% among films), against a bar of 10% and 69% for predicting no change", "least_change_taken_as_resolved": "17%"}}}, "known_limit": "In the comparison with measurements, five of nine films with much La or Zr had a calculated κ of 1.6 to 1.8 times the measured one, though two of LaLuO₃ had a third too little. So a rise in κ that comes from adding either may not be real.", "atoms_in_the_cell": {"La": 20, "O": 62, "Ti": 13, "Y": 4}, "density_g_per_cm3": 5.503, "youngs_modulus_gpa": 104.899, "mean_coordination": 6.432, "mean_bond_length_angstrom": 2.313, "formation_energy_ev_per_atom": -3.663, "bulk_modulus_gpa": 102.73, "shear_modulus_gpa": 39.441, "failures": [], "structure_from_the_learned_potential": {"cubic_cell_side_angstrom": 11.287, "positions_angstrom": {"La": [[1.002, 6.254, 1.633], [8.981, 0.653, 10.805], [8.472, 1.157, 4.12], [3.375, 4.108, 9.449], [9.044, 10.939, 7.322], [6.682, 8.302, 4.485], [8.261, 6.776, 7.987], [3.573, 0.633, 3.656], [0.71, 6.152, 6.371], [10.384, 9.102, 3.76], [8.972, 7.753, 0.319], [9.958, 3.278, 7.592], [9.368, 3.955, 1.15], [8.716, 5.383, 4.142], [4.385, 4.647, 4.861], [6.188, 9.911, 9.397], [2.784, 8.396, 4.271], [6.342, 2.247, 7.626], [6.005, 6.09, 1.615], [0.737, 3.474, 4.142]], "O": [[2.21, 1.89, 8.589], [8.186, 10.224, 3.318], [10.356, 9.975, 10.611], [6.868, 3.778, 0.666], [10.671, 1.265, 8.971], [7.087, 8.328, 1.971], [10.286, 11.028, 5.223], [8.284, 9.068, 8.453], [4.497, 1.84, 1.618], [5.311, 10.359, 2.262], [10.885, 8.192, 1.63], [1.742, 5.888, 10.579], [4.235, 3.25, 7.05], [2.944, 10.676, 1.529], [4.175, 6.23, 8.68], [10.776, 4.946, 2.802], [10.329, 4.438, 5.542], [4.871, 8.497, 11.118], [1.41, 0.655, 11.147], [8.416, 1.781, 6.452], [1.802, 9.501, 9.837], [2.735, 2.796, 0.015], [8.662, 3.183, 10.116], [10.382, 5.509, 7.978], [7.418, 6.076, 10.244], [7.574, 10.069, 0.054], [0.656, 10.35, 7.302], [0.596, 1.864, 6.006], [0.766, 7.402, 4.328], [1.839, 1.882, 2.471], [5.09, 0.085, 7.733], [5.679, 1.168, 5.016], [7.628, 4.379, 7.987], [4.075, 4.996, 0.493], [7.599, 3.207, 3.245], [5.066, 3.951, 2.72], [1.52, 10.401, 4.305], [7.36, 1.032, 1.7], [5.633, 3.393, 9.547], [1.147, 7.148, 8.447], [10.071, 7.314, 9.611], [6.284, 6.01, 4.125], [2.531, 4.706, 2.855], [1.829, 4.179, 6.457], [4.585, 9.706, 5.069], [2.776, 0.497, 6.271], [0.479, 3.818, 9.406], [4.426, 7.814, 2.688], [7.186, 10.312, 5.989], [6.167, 7.44, 6.858], [3.079, 2.655, 4.753], [3.986, 8.887, 8.215], [8.886, 7.582, 5.052], [10.366, 2.187, 2.908], [8.306, 5.943, 1.88], [10.569, 5.623, 0.069], [4.134, 0.185, 10.318], [10.948, 10.996, 2.017], [3.409, 6.775, 5.862], [7.57, 0.526, 8.968], [2.439, 8.186, 0.978], [10.832, 2.232, 0.247]], "Ti": [[3.515, 3.714, 1.592], [0.709, 2.061, 9.899], [7.222, 4.258, 9.877], [3.258, 0.935, 0.359], [4.125, 9.057, 1.36], [5.517, 10.96, 5.995], [0.254, 1.363, 1.745], [4.449, 7.359, 7.317], [7.055, 10.194, 1.832], [2.603, 2.445, 6.583], [0.817, 0.045, 5.769], [6.387, 2.651, 1.954], [0.056, 5.82, 9.664]], "Y": [[2.96, 7.647, 10.015], [0.908, 9.819, 0.606], [11.219, 9.0, 8.897], [2.873, 10.971, 8.428]]}}, "structure_relaxed_by_dft": {"cubic_cell_side_angstrom": 11.273, "positions_angstrom": {"La": [[0.992, 6.243, 1.636], [8.951, 0.634, 10.801], [8.444, 1.158, 4.11], [3.358, 4.109, 9.442], [9.089, 10.98, 7.297], [6.689, 8.306, 4.5], [8.287, 6.783, 7.946], [3.576, 0.619, 3.643], [0.718, 6.15, 6.354], [10.376, 9.095, 3.764], [8.951, 7.739, 0.321], [9.933, 3.292, 7.596], [9.349, 3.943, 1.145], [8.709, 5.375, 4.152], [4.358, 4.63, 4.874], [6.214, 9.868, 9.311], [2.793, 8.364, 4.208], [6.331, 2.236, 7.65], [5.992, 6.075, 1.635], [0.729, 3.458, 4.133]], "O": [[2.196, 1.883, 8.573], [8.152, 10.196, 3.339], [10.33, 9.977, 10.623], [6.858, 3.768, 0.661], [10.645, 1.251, 8.948], [7.082, 8.313, 1.977], [10.282, 11.026, 5.19], [8.459, 9.073, 8.426], [4.503, 1.827, 1.599], [5.303, 10.326, 2.287], [10.868, 8.184, 1.642], [1.753, 5.887, 10.561], [4.222, 3.228, 7.045], [2.953, 10.659, 1.513], [4.158, 6.229, 8.662], [10.763, 4.932, 2.806], [10.313, 4.438, 5.546], [4.862, 8.498, 11.063], [1.403, 0.656, 11.135], [8.391, 1.814, 6.428], [1.764, 9.491, 9.831], [2.728, 2.791, 0.026], [8.647, 3.193, 10.078], [10.368, 5.515, 7.972], [7.418, 6.096, 10.233], [7.537, 10.031, 0.035], [0.629, 10.316, 7.274], [0.602, 1.852, 6.015], [0.767, 7.388, 4.308], [1.817, 1.868, 2.468], [5.059, 0.098, 7.729], [5.682, 1.147, 4.969], [7.612, 4.406, 7.964], [4.076, 4.993, 0.489], [7.602, 3.213, 3.222], [5.058, 3.933, 2.728], [1.527, 10.364, 4.283], [7.368, 1.018, 1.688], [5.622, 3.416, 9.534], [1.142, 7.145, 8.427], [10.09, 7.285, 9.633], [6.285, 5.989, 4.2], [2.522, 4.705, 2.846], [1.851, 4.194, 6.417], [4.582, 9.685, 5.059], [2.767, 0.478, 6.253], [0.494, 3.814, 9.391], [4.452, 7.775, 2.654], [7.158, 10.305, 6.048], [6.175, 7.552, 6.968], [3.074, 2.628, 4.744], [3.932, 8.888, 8.198], [8.884, 7.556, 5.133], [10.332, 2.195, 2.891], [8.296, 5.943, 1.896], [10.569, 5.584, 0.071], [4.126, 0.165, 10.296], [10.902, 10.978, 2.02], [3.433, 6.782, 5.834], [7.54, 0.514, 8.948], [2.442, 8.174, 0.991], [10.798, 2.22, 0.233]], "Ti": [[3.512, 3.717, 1.588], [0.7, 2.045, 9.88], [7.213, 4.284, 9.85], [3.26, 0.924, 0.351], [4.136, 9.041, 1.335], [5.494, 10.95, 5.991], [0.23, 1.358, 1.743], [4.434, 7.373, 7.315], [7.045, 10.182, 1.83], [2.591, 2.428, 6.572], [0.835, 0.031, 5.752], [6.375, 2.646, 1.95], [0.072, 5.801, 9.654]], "Y": [[2.943, 7.65, 9.996], [0.898, 9.807, 0.615], [11.149, 8.993, 8.892], [2.85, 10.942, 8.42]]}}, "run_times": ["melt and quench on the learned potential PET-MAD-S 1.6, 6 runs (99 atoms): 4,592 to 5,140 s each on 4 vCPUs (Intel Xeon).", "r²SCAN+rVV10 relaxation in VASP, 6 runs (99 atoms): 460 to 2,307 s each on 16 vCPUs (AMD EPYC, Intel Xeon).", "r²SCAN response to a field in VASP, 4 runs (99 atoms): 2,383 to 6,697 s each on 16 vCPUs (AMD EPYC).", "r²SCAN+rVV10 force constants in VASP, 4 runs (99 atoms): 926 to 1,180 s each on 16 vCPUs (AMD EPYC, Intel Xeon).", "r²SCAN+rVV10 elastic constants in VASP, 5 runs (99 atoms): 1,305 to 2,932 s each on 16 vCPUs (AMD EPYC, Intel Xeon).", "HSE06 levels in VASP, 4 runs (99 atoms): 371 to 785 s each on 16 vCPUs (AMD EPYC, Intel Xeon).", "r²SCAN optical spectrum in VASP, 4 runs (99 atoms): 846 to 1,480 s each on 16 vCPUs (AMD EPYC, Intel Xeon).", "r²SCAN+rVV10 elastic constants in VASP, with no result: 1,513 s on 16 vCPUs (AMD EPYC)."]}